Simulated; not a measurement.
{"formula": "La3AlCrS7", "space_group": "P2_1", "property": "surface energy and band edges", "of": {"face": "(0 0 1)", "termination": "S, with S at 0.62 Å and La at 0.98 Å beneath it as cut"}, "method": {"name": "r²SCAN on a slab, with HSE06 for the band edges that are marked so", "program": "dft", "known_error": "Magnets with a gap are untested, and on ten faces of other crystals ionisation energies were on average 0.8 eV too low in r²SCAN and 0.4 eV off in HSE06, and up to 1.7 and 1.1 too low."}, "notes": ["The slab was started in the crystal's magnetic order, and no other was tried at the face.", "The band edges are the crystal's own, and leave out the face's states in the gap.", "The moments are sizes, for each element's outermost atoms, however deep those lie. Each is within a sphere whose radius is about 0.4 of its atom's shortest bond, so a change in that bond at the face changes the value by that alone.", "The cut breaks 12.8 La–S (2.89 to 3.01 Å) bonds per nm², for the two new faces together.", "The slab's atoms weren't shaken in DFT, so any distortion that orders the orbitals at the face may have been missed. In our tests with a U on six faces whose ions have a choice of orbitals, shaking lowered two surface energies, by 12 and 23%.", "The slab is bare and stoichiometric. A learned potential (PET-OMat) chose its cut and starting positions, from which r²SCAN relaxed it, with its middle held. A reconstruction may have been missed.", "The remaining notes are on the crystal's structure and ground state.", "r²SCAN can choose the wrong magnetic order, or give one to a crystal that really has none."], "caution": "The crystal's structure or ground state is in some doubt; see the notes after the results.", "values": {"surface_energy_J_per_m2": 0.77, "ionisation_energy_eV": 4.57, "electron_affinity_eV": 3.87, "ionisation_energy_hse06_eV": 5.4, "electron_affinity_hse06_eV": 3.34, "gap_at_face_eV": 0.55, "empty_surface_states_below_conduction_bottom_eV": 0.16, "tensile_surface_stress_averaged_over_directions_N_per_m": 1.8, "outer_atoms_move_out_from_slab_middle_A": {"S": -0.21}, "moment_within_spheres_of_topmost_atoms_μB": {"Cr": 3.23}, "their_moment_within_spheres_in_the_crystal_μB": {"Cr": 3.27}}, "structure": {"cell": {"a": 10.283, "b": 6.082, "c": 17.649, "beta": 90.1}, "sites": [["La", "2a", 0.0046, 0, 0.131], ["La", "2a", 0.0548, 0.4975, 0.3178], ["La", "2a", 0.2017, 0.4884, 0.5634], ["La", "2a", 0.3012, 0.9906, 0.9368], ["La", "2a", 0.4429, 0.9922, 0.1811], ["La", "2a", 0.4902, 0.4922, 0.3674], ["Al", "2a", 0.2483, 0.9126, 0.4178], ["Al", "2a", 0.2502, 0.4144, 0.0836], ["Cr", "2a", 0.2493, 0.2779, 0.7512], ["Cr", "2a", 0.2503, 0.7775, 0.7497], ["S", "2a", 0.0598, 0.4958, 0.7077], ["S", "2a", 0.0611, 0.7654, 0.4606], ["S", "2a", 0.0922, 0.9951, 0.8248], ["S", "2a", 0.0972, 0.2673, 0.0074], ["S", "2a", 0.218, 0.2694, 0.1996], ["S", "2a", 0.2233, 0.0322, 0.6392], ["S", "2a", 0.2473, 0.2773, 0.4169], ["S", "2a", 0.2471, 0.7785, 0.0834], ["S", "2a", 0.2801, 0.5316, 0.8617], ["S", "2a", 0.2818, 0.7684, 0.3022], ["S", "2a", 0.4057, 0.7684, 0.4911], ["S", "2a", 0.4098, 0.5579, 0.6786], ["S", "2a", 0.4379, 0.0584, 0.7941], ["S", "2a", 0.4391, 0.2697, 0.0425]], "relaxed_in": "r²SCAN", "starting_structure": "a calculated one from the Materials Project", "slab": {"atoms": 96, "thickness_A": 35.3, "surface_cell": {"a": 6.08, "b": 10.28, "gamma": 90.0}}}, "ground_state": {"method": "r²SCAN", "program": "dft", "energy_above_hull_meV_per_atom": 0, "magnetic_order": "ferrimagnetic", "kind_of_order_is_decided_in_this_method": false}, "notes_on_the_results": {"notes": ["Another cut of this face gives 0.76 J/m².", "The remaining notes are on the crystal's structure and ground state.", "The crystal's relaxation began in space group P6_3 with 24 atoms in the primitive cell, and didn't keep that symmetry.", "The magnetic order is undecided, since the states that were compared may fill their orbitals differently. Its opposed Cr moments are equal, as in an antiferromagnet, and it counts as ferrimagnetic only because no symmetry relates their sites.", "Against the structure on which the magnetic orders were first compared, the lowest one's relaxation shifts atoms by up to 0.22 Å.", "Without a U, the gap in r²SCAN of a compound with moments on an open d shell can be several times too narrow."]}, "run_times": {"this_property": ["The learned potential PET-OMat, first guess at the structure, which DFT may not use (48 atoms): 14 s on 4 vCPUs (Intel Xeon).", "The learned potential PET-OMat, screening and relaxations of candidate slabs, 5 runs: from 2.4 min (at most 96 atoms, 1 face) to 9.5 min (at most 200 atoms, 5 faces) on 16 vCPUs (AMD EPYC), summing to 24 min.", "r²SCAN relaxation in a fixed cell, 8 runs (spin-polarised, cell with vacuum): from 3.3 min (96 atoms, 12 k-points, 5 steps) to 13 min (96 atoms, 8 k-points, 8 steps) on 16 vCPUs, summing to 49 min.", "r²SCAN relaxation in a fixed cell, 4 runs (144 atoms, 8 k-points, spin-polarised, cell with vacuum): from 4.1 min (6 steps) to 11 min (7 steps) on 32 vCPUs, summing to 24 min.", "r²SCAN single point, 20 runs (spin-polarised): from 18 s (48 atoms, 6 k-points, cell with vacuum) to 9.3 min (144 atoms, 10 k-points, cell with vacuum) on 16 vCPUs, summing to 49 min.", "r²SCAN single point (144 atoms, 10 k-points, spin-polarised, cell with vacuum): 2.5 min on 32 vCPUs (AMD EPYC).", "r²SCAN single point with band energies, 7 runs (spin-polarised): from 42 s (48 atoms, 6 k-points, bands at 1 k-point) to 20 min (144 atoms, 10 k-points, bands at 14 k-points, cell with vacuum) on 16 vCPUs (Intel Xeon), summing to 72 min.", "r²SCAN single point with band energies (144 atoms, 10 k-points, bands at 10 k-points, spin-polarised, cell with vacuum): 8.6 min on 32 vCPUs (AMD EPYC).", "HSE06 single point with band energies (48 atoms, 6 k-points, bands at 5 k-points, spin-polarised): 4.1 min on 32 vCPUs (Intel Xeon).", "HSE06 single point, 6 runs (spin-polarised, cell with vacuum): from 7.9 min (48 atoms, 6 k-points) to 26 min (96 atoms, 3 k-points) on 16 vCPUs, summing to 75 min.", "Together these used 92 vCPU-hours.", "These runs were for 6 cuts of its faces together."]}}